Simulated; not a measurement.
{"formula": "Na4AgCl5", "space_group": "Immm", "property": "Bader charges", "method": {"name": "r²SCAN, with Bader's analysis of the density", "program": "our DFT code", "known_error": "In our tests on over 100 crystals, our DFT code's and VASP's mean charges of an element differed by 0.01 e in the median, and by about 0.3 e at most, in perchlorates, where our DFT code's match a calculation with all the electrons."}, "notes": ["Sites are numbered by element in the order of the structure's list, and are given only where an element's atoms differ by 0.05 e or more.", "A Bader charge is not an oxidation state: in a salt it's usually smaller, and in an alloy it also counts how the atoms share the space.", "Our own script averages the atoms' charges, and gives any maximum of the density on a bond between two like atoms of a non-metal or metalloid to those atoms.", "The remaining notes are on the crystal's structure and ground state.", "r²SCAN puts Cu's and Ag's filled d levels too high, so such a compound's gap is typically 1 to 2 eV too narrow, and can close."], "structure": {"cell": {"a": 3.966, "b": 5.591, "c": 19.746}, "sites": [["Na", "4i", 0, 0, 0.1998], ["Na", "4i", 0, 0, 0.401], ["Ag", "2a", 0, 0, 0], ["Cl", "2d", 0.5, 0, 0.5], ["Cl", "4j", 0.5, 0, 0.0993], ["Cl", "4j", 0.5, 0, 0.3002]], "relaxed_in": "r²SCAN", "starting_structure": "a calculated one from the Materials Project"}, "values": {"mean_charges_e": {"Na": 0.88, "Ag": 0.61, "Cl": -0.83}, "charges_of_unlike_sites_e": {"Cl1": -0.79, "Cl2": -0.79, "Cl3": -0.88}, "mean_basin_volumes_Å3": {"Na": 9.1, "Ag": 19.9, "Cl": 32.5}}, "ground_state": {"method": "r²SCAN", "program": "our DFT code", "energy_above_hull_meV_per_atom": 2, "magnetic_order": "none"}, "run_times": {"this_property": ["Our DFT code, r²SCAN single point with Bader charges (10 atoms, 240 k-points): 20 s on 4 vCPUs (Intel Xeon)."]}}